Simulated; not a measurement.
{"formula": "SmRu2CP", "space_group": "Cmcm", "property": "optical response and colour of a metal", "method": {"name": "r²SCAN", "program": "our DFT code", "known_error": "In our tests on 21 metals, its reflectance near 633 nm missed the measured one by 4 percentage points in the median, but by 19 to 28 in copper, TiN and AuAl₂, and in an earlier test by 38 in VN."}, "notes": ["The spectrum is that of independent particles, without local fields or spin–orbit coupling. The free electrons' damping isn't calculated, but taken as 0.1 eV. The transitions between bands are smeared by 0.1 eV, and their lifetimes, which would smooth peaks and dips, are left out.", "A reflectance is a flat surface's at normal incidence, and the colour is that of its mirror reflection in daylight. They and ε are means over polarisations. The film is free-standing and has that mean ε, and the sunlight is AM1.5G. The sphere is far smaller than the wavelength, and a value for a range is a mean over photon energy.", "The 4f electrons of Sm are held in the core, so every transition from or to them is missing.", "The lowest plasmon is taken as the first energy at which ε₁ rises through zero with an ε₂ under 2, or under 5 if that zero is sharp. The strongest peak of energy loss can lie far higher. Over 8 eV ε₁ often grazes zero, so the plasmon can be many eV wide, and another zero could have counted. Its energy hasn't been tested against measurement.", "The remaining notes are on the crystal's structure and ground state.", "Sm is calculated as trivalent, with its 4f electrons held in the core, so their moment and levels are left out. Its PAW file is pslibrary's, regenerated with an added f projector that was set by agreement with VASP."], "structure": {"cell": {"a": 3.846, "b": 10.932, "c": 7.087}, "sites": [["Sm", "4c", 0, 0.454, 0.25], ["Ru", "8f", 0, 0.1663, 0.0541], ["C", "4a", 0, 0, 0], ["P", "4c", 0, 0.7301, 0.25]], "relaxed_in": "r²SCAN", "starting_structure": "a calculated one from the Materials Project"}, "values": {"unscreened_plasma_energy_of_free_electrons_eV": 3.16, "least_unscreened_plasma_energy_over_polarisations_eV": 2.38, "polarisation_of_plasmon_and_onset": "along c", "lowest_plasmon_eV": 18.99, "interband_onset_eV": null, "reflectance_percent": {"450 nm": 48, "550 nm": 48, "633 nm": 49, "650 nm": 49}, "permittivity_at_633_nm": {"ε1": 4.8, "ε2": 19}, "interband_ε2": {"0.5 eV": 35, "0.75 eV": 31, "1 eV": 31, "1.25 eV": 28, "1.5 eV": 26, "2 eV": 18, "3 eV": 16, "5 eV": 9.2}, "colour_CIELAB": {"L*": 75, "a*": 0, "b*": 0, "C*": 0}, "sunlight_absorbed_by_an_opaque_piece_percent": 47, "daylight_through_a_10_nm_film_percent": 24, "width_of_hyperbolic_range_eV": 0.02, "absorption_of_a_small_sphere_in_water_um2_per_um3": {"400 to 700 nm": 13, "700 to 1350 nm": 5.2}, "mean_interband_ε2_from_800_to_2500_nm": 30}, "ground_state": {"method": "r²SCAN", "program": "our DFT code", "energy_above_hull_meV_per_atom": 0, "magnetic_order_without_4f_moments": "none"}, "notes_on_the_results": {"notes": ["The free electrons' plasma energy is 3.16 eV (2.9 along a, 2.4 along b and 4.0 along c). The plasmon is given for light polarised along c, where the crystal conducts best. That polarisation's ε₁ first rises through zero at 1.13 eV, but with an ε₂ of 13 that is too damped to count as a plasmon. The lowest zero that is sharp, or has little loss, is the plasmon at 18.99 eV.", "For light polarised along c, the ε₂ of the transitions between bands is already over 1 at 0.3 eV, the lowest energy that is looked at, so no onset is given. A clear window, in which it stays under 1 just above the plasmon, is looked for only where the plasmon lies under 5 eV.", "At 633 nm, depending on the polarisation, it reflects 47% along a, 53% along b and 46% along c, a contrast of 7 points.", "The absorption of a small sphere of it in water has no strong, clear peak between 0.5 and 5 eV, but rises to 52 μm² per μm³ by 5 eV. The sphere's plasmon needs ε₁ near −3.5 and a small ε₂.", "From 4.99 eV to 8 eV, the highest that is looked at, ε₁ is negative for one polarisation and positive for another, and that is the widest of several such stretches. But to count as hyperbolic it has to be larger in size than ε₂ in both, and no such range is 0.05 eV wide. Within that stretch it comes nearest at 6.20 eV, where ε is 1.8 + 5.9i along a, −2.2 + 7.2i along b and 0.28 + 7.3i along c."]}, "run_times": {"this_property": ["Our DFT code, r²SCAN single point with independent-particle optics (10 atoms, 384 k-points, 76 empty bands): 28 min on 4 vCPUs (AMD EPYC)."]}}